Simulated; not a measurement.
{"property": "adsorption energy", "adsorbate": "C2H4", "adsorbate_name": "ethylene", "adsorbate_formula": "C2H4", "surface": "θ-TaN(0001), with a full layer of NH in the places of the next N", "series": ["Adsorption of C2H4 on NHx-ended nitrides, changing the nitride"], "definition": "The energy of the slab with one adsorbate, less those of the relaxed clean slab and the free adsorbate, so that a negative one means binding. It has no zero-point, thermal or spin–orbit term.", "method": "Plane-wave PAW DFT, with a dipole correction and Gaussian smearing of 0.2 eV, extrapolated to none. r²SCAN+rVV10 relaxed the slabs at a cutoff of 570 eV with a shifted 2×2 mesh, and their energies are single points with a shifted 3×3 mesh. rev-vdW-DF2 and vdW-DF2 each relaxed the lowest structure and its references again, with no search of its own (so a looser form may be lower in it) and with the slab scaled to its own lattice, at 510 eV (570 for vdW-DF2). The free adsorbate is in a box, at Γ with 0.01 eV of smearing. The DFT code's cutoffs are the middle of a smooth edge, and its single points have its search for lower electronic states. The slab's runs have no spin.", "slab": "The slab was cut from the bulk crystal, with 7 atomic layers, and Ta outermost on both sides. The lowest 3 are held at the bulk's places. Its cell has 48 Ta, 48 N and 12 H, and one adsorbate on one side, which is 1.12 per nm².", "search": "The learned potential PET-MAD with D3 and another learned potential proposed poses from 208 starts and 48 further moves. DFT took a few steps in 10 trials, and went on to relax 4. The search was for the whole molecule, and didn't look for its reactions, whose products may lie much lower. Starts were put in contact, so a barrier may lie between the gas and a structure here.", "known_errors": "This sort of face wasn't checked against measurements. On others r²SCAN+rVV10 mostly bound small adsorbates too strongly, with mean errors of 23% for atoms, radicals and CO on bare metals, 31% for other molecules there and 41% on bare conducting compounds. Against the RPA on its own structures, on Cu, Ru, Mo and TiN, r²SCAN+rVV10 bound molecules more strongly by 0.42 eV on average (44%, in 38 cases), and atoms and radicals by 0.45 eV (12%, in 17). rev-vdW-DF2 did so by 21% and 13%. In 70 random cases, two searches that were at least as thorough as this one differed by over 0.05 eV in five (by up to 1.2 eV, or about 50%), and in a sixth only one of them found a minimum with the molecule whole. So a lower structure is missed in a few per cent or more. In 25 cases, 1.3 to 2 times the area moved the energy by 0.02 eV on average (1%), and 0.19 at most. On ten metallic faces two more held layers moved CO's and O's energies by 0.06 eV on average (2%), and by 0.13 at most.", "notes": ["θ-TaN has the structure of WC, and isn't the usual hexagonal phase, ε. Barrier films are mostly cubic or amorphous. The full, ordered layer is an idealised ending."], "adsorption_energy_eV": {"r²SCAN+rVV10": -0.23, "rev-vdW-DF2": -0.19, "vdW-DF2": -0.21}, "agreement": "The 3 functionals agree on the sign. They span 0.04 eV, or 17% of r²SCAN+rVV10's value.", "in_r²SCAN+rVV10": {"geometry": {"about": "A bond here is a distance within 0.4 Å of the sum of two covalent radii, or 0.3 Å with H.", "binding": "No atom of it is within bonding distance of the surface, and it has no ordinary hydrogen bond.", "pair_that_comes_nearest_to_a_bond_ang": {"adsorbate H to surface H": 2.12}, "height_of_its_lowest_C_over_the_outermost_N_ang": 3.31, "its_most_changed_bonds_free_and_adsorbed_ang": {"C–H": [[1.083, 1.086], [1.083, 1.086], [1.084, 1.084], [1.084, 1.084]], "C–C": [[1.325, 1.326]]}, "largest_move_in_the_slab_but_for_H_ang": {"N": 0.01}, "shortest_distance_to_its_periodic_images_ang": 8.08}, "parts_of_the_energy_eV": {"straining_the_slab": 0.01, "straining_the_adsorbate": 0.0, "joining_the_two_in_those_shapes": -0.24}, "rVV10's_term_within_the_whole_eV": -0.16, "bader_charges_e": {"net_on_the_adsorbate's_atoms": -0.01}, "dipole_of_the_free_adsorbate_debye": 0.0, "work_function_clean_and_covered_eV": [2.97, 2.98], "vibrations": {"about": "Harmonic and unscaled. The slab is fixed. Modes against the surface are rough, and those under 100 cm⁻¹ aren't listed.", "free_per_cm": [3224, 3194, 3133, 3119, 1683, 1470, 1380, 1245, 1078, 973, 967, 831], "adsorbed_per_cm": [3208, 3181, 3112, 3103, 1672, 1465, 1376, 1247, 1088, 984, 977, 835, 184, 127], "change_of_zero_point_energy_on_adsorption_eV": 0.03}, "structure": {"about": "In Å, from the slab's nearest atom, with z along the outward normal.", "cell_ang": [[10.15, 0.0, 0.0], [-5.075, 8.79, 0.0], [0.0, 0.0, 32.0]], "adsorbate": ["C 0.05 -1.32 2.32", "C 1.19 -0.64 2.30", "H -0.37 -1.70 3.25", "H -0.50 -1.53 1.41", "H 1.60 -0.26 1.37", "H 1.74 -0.42 3.21"], "nearest_atoms_of_the_slab": ["H 0.00 0.00 0.00", "H 0.08 -3.04 0.00", "H 2.59 -1.58 0.00", "H 2.59 1.43 0.01", "H -2.52 -1.52 0.01", "N 0.04 -0.06 -1.01", "N 2.58 -1.54 -1.01", "N 0.04 -3.01 -1.01", "N 2.58 1.40 -1.00", "N -2.50 -1.53 -1.00", "Ta 1.73 -0.08 -2.23", "Ta -0.80 -1.54 -2.23", "H 0.04 2.86 0.00", "H 5.12 -0.07 0.00", "H -2.49 -4.46 0.00", "H -2.49 1.40 0.00"]}}, "as_the_other_functionals_relaxed_it": {"rev-vdW-DF2": {"lattice_longer_by_percent": 0.3, "distance_from_its_H_to_H_ang": 2.18}, "vdW-DF2": {"lattice_longer_by_percent": 2.7, "distance_from_its_H_to_H_ang": 2.24}}, "orbital_levels_from_the_vacuum_eV": {"about": "An empty level within 1.2 eV of the vacuum is left out.", "r²SCAN+rVV10": {"free_adsorbate": {"highest_filled": -6.95}}}, "runs_below": "They are those on the slab with its adsorbate, and any that ran out of memory. The references' had like inputs, and are left out with their warnings. The first steps were stopped after six on purpose, which the DFT code can call a failure.", "run_times": ["relaxations with a learned potential, and not DFT (114 atoms): 27 s on one shared H100.", "search for poses with the learned potential PET-MAD-S 1.6.0 and D3 (114 atoms): 1,508 s on 16 vCPUs (AMD EPYC).", "r²SCAN+rVV10 first steps from several poses in the DFT code, 3 runs (114 atoms): 878 to 1,376 s each on 8 vCPUs (AMD EPYC, Intel Xeon).", "r²SCAN+rVV10 relaxation, 3 runs (114 atoms): 141 to 809 s each on 8 vCPUs (AMD EPYC, Intel Xeon).", "r²SCAN+rVV10 forces at displaced structures, for vibrations, in the DFT code (114 atoms): 3,470 s on 8 vCPUs (AMD EPYC).", "run in the DFT code that needed more memory, 2 runs: 1,282 to 1,993 s each on 8 vCPUs (AMD EPYC, Intel Xeon).", "r²SCAN+rVV10 single point (114 atoms): 765 s on 16 vCPUs (Intel Xeon).", "r²SCAN+rVV10 single point, 3 runs (114 atoms): 847 to 1,155 s each on 8 vCPUs (AMD EPYC, Intel Xeon).", "rev-vdW-DF2 relaxation (114 atoms): 793 s on 8 vCPUs (AMD EPYC).", "rev-vdW-DF2 single point (114 atoms): 274 s on 8 vCPUs (Intel Xeon).", "vdW-DF2 relaxation (114 atoms): 540 s on 8 vCPUs (Intel Xeon).", "vdW-DF2 single point (114 atoms): 445 s on 8 vCPUs (Intel Xeon)."]}